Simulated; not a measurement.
{"material": "amorphous Al₄₉Y₂₉Hf₂₂ oxide", "nominal_atomic_percent": {"Al": 18.77, "Hf": 8.43, "O": 61.69, "Y": 11.11}, "how_its_cells_were_made": "The learned potential PET-MAD-S 1.6 cooled 6 melts of about 100 atoms (starting temperature 4300 to 4400 K) at 94 to 98 K/ps, with its pressure corrected to DFT's, to 45% of their starting temperature, and then to 300 K in a few ps. VASP, in r²SCAN+rVV10 without spin, then relaxed each glass's atoms and volume at 0 K. Springs kept the hot anions from pairing. So fast a quench leaves more disorder than a real glass has, and the composition may really crystallise or unmix.", "cell": "Number 5 of 6. One cell's values scatter about the glass's.", "atoms_in_the_cell": {"Al": 18, "Hf": 8, "O": 61, "Y": 12}, "structure": {"method": "A learned potential's quench, last relaxed in r²SCAN+rVV10 by our DFT code.", "cubic_cell_side_angstrom": 10.708, "positions_angstrom": {"Al": [[1.8, 10.48, 6.03], [9.77, 9.66, 1.4], [4.08, 2.75, 9.35], [6.66, 9.73, 0.7], [0.04, 1.12, 10.66], [9.69, 1.86, 4.84], [1.83, 8.44, 0.66], [8.37, 0.34, 9.3], [8.19, 6.58, 9.42], [0.67, 2.57, 7.15], [10.02, 6.59, 0.97], [6.52, 3.64, 0.8], [2.04, 3.09, 0.98], [9.86, 10.15, 6.32], [4.8, 1.67, 1.36], [1.16, 5.23, 5.75], [10.57, 8.93, 8.98], [5.6, 0.02, 8.99]], "Hf": [[2.57, 10.41, 8.75], [7.89, 9.65, 3.87], [9.65, 3.78, 9.9], [6.9, 6.44, 1.95], [4.75, 7.42, 10.07], [6.0, 7.04, 4.78], [4.94, 10.28, 5.4], [6.37, 3.32, 4.2]], "O": [[0.1, 8.15, 1.02], [3.11, 1.9, 1.73], [4.37, 9.24, 9.39], [8.47, 3.1, 4.19], [3.17, 7.27, 0.69], [1.54, 0.8, 9.94], [6.76, 3.71, 6.28], [4.12, 1.02, 9.0], [6.05, 2.65, 2.27], [9.3, 7.72, 8.66], [6.53, 7.03, 8.94], [5.9, 10.26, 3.51], [1.5, 6.18, 7.18], [3.23, 9.7, 6.88], [10.69, 5.52, 10.47], [8.3, 3.82, 0.82], [4.6, 6.23, 5.96], [1.42, 8.98, 5.0], [0.42, 3.73, 8.47], [5.29, 2.71, 10.64], [1.59, 3.57, 5.98], [10.69, 0.41, 1.51], [1.55, 8.68, 9.62], [5.89, 5.29, 0.65], [0.29, 2.85, 0.6], [5.02, 6.8, 2.9], [9.73, 10.05, 10.15], [4.3, 3.49, 7.79], [2.78, 3.62, 10.16], [7.06, 9.79, 9.71], [6.8, 5.23, 3.66], [1.98, 6.23, 4.51], [8.71, 10.52, 7.63], [9.4, 1.77, 9.64], [3.9, 6.22, 8.78], [7.25, 6.45, 6.36], [8.37, 4.93, 8.73], [10.24, 5.5, 5.22], [9.91, 9.39, 3.2], [8.04, 9.98, 1.7], [4.26, 8.49, 4.61], [8.46, 0.52, 5.08], [1.92, 1.27, 7.25], [5.89, 10.37, 7.25], [0.19, 2.21, 3.61], [8.35, 6.82, 0.45], [7.57, 7.71, 3.4], [9.66, 2.55, 6.54], [0.23, 0.52, 5.42], [2.35, 9.51, 1.93], [0.53, 9.71, 7.52], [4.36, 3.84, 4.31], [5.26, 0.03, 0.93], [5.98, 8.13, 0.97], [6.91, 1.37, 8.92], [9.86, 6.05, 2.58], [1.72, 4.39, 2.1], [9.17, 8.67, 5.66], [5.59, 1.58, 5.32], [3.05, 0.54, 4.84], [6.59, 8.89, 5.44]], "Y": [[3.35, 5.32, 3.1], [10.09, 3.86, 2.56], [4.37, 8.95, 2.45], [1.86, 5.38, 9.15], [1.25, 0.26, 3.26], [5.6, 5.28, 7.58], [10.54, 7.55, 4.24], [3.55, 2.55, 5.89], [8.68, 4.73, 6.38], [7.28, 1.54, 6.81], [2.85, 7.62, 6.13], [7.51, 8.56, 7.36]]}}, "density": {"method": "The volume that VASP's r²SCAN+rVV10 gave after the learned potential's quench.", "known_error": "It was 4% from the measured density (root mean square) in 45 oxide glasses and dense films.", "g_per_cm3": 5.35}, "thermal_conductivity": {"method": "Calculated by the harmonic theory of Allen and Feldman, in r²SCAN+rVV10 without spin, by our plane-wave PAW DFT code. That relaxed the cell's atoms again at its volume, to 0.003 eV/Å, and found its force constants by perturbation theory, at 500 eV and Γ. They were interpolated to 4×4×4 wavevectors, with the long-ranged forces of the Born charges. A mode's diffusivity sums its couplings to the others by the heat flux, and we gave that sum's delta function a Gaussian's standard deviation of 1.3 meV, which is four spacings of the lower half of the modes. The modes have Bose–Einstein statistics, and the structure is frozen at every temperature. Anharmonicity, the long free paths of sound waves, any electrons' heat and a film's interfaces are left out.", "known_error": "It usually reads low, and it failed its check on films. For about 55 bulk oxide glasses at room temperature, it gave a median 0.8 of the measured value, and 0.65 to 1.1 for eight in ten. About a quarter of those were measured as diffusivities, which we multiplied by our own heat capacities. For 19 oxide and nitride films the median was 0.8 too, but that range was 0.5 to 1.6, and it predicted the changes between one laboratory's films no better than assuming none. In–Zn and In–Ga–Zn oxides read 0.45 to 0.75, and no oxide of Hf or Zr could be checked. Other temperatures are nearly unchecked, and the cold values can be much lower still, as Si₃N₄'s was at 100 K.", "at_300_k_w_per_m_k": 0.895, "along_x_y_and_z_at_300_k_w_per_m_k": [0.922, 0.891, 0.872], "by_temperature_w_per_m_k": {"100 K": 0.412, "150 K": 0.588, "200 K": 0.723, "250 K": 0.823, "300 K": 0.895, "400 K": 0.988, "500 K": 1.04, "600 K": 1.07}}, "dielectric_response": {"method": "Perturbation theory in r²SCAN+rVV10 by our DFT code, on a shifted 2×2×2 mesh, with the ions' part from the harmonic modes at Γ. One soft mode can dominate that part in a cell.", "known_error": "These weren't themselves checked against measurements. In 356 oxide cells both constants were a median 2% above those of a method in VASP, whose static constant erred by about 25% against measured oxides. That one was 1.6 to 1.8 times too high for five of nine films with much La or Zr, and only 0.4 to 0.6 of the four highest measured constants, those of Nb₂O₅, SrTa₂O₆, LaLuO₃ and a bismuth borate.", "electronic_dielectric_constant": 3.49, "static_dielectric_constant": 14.8, "mean_born_charges_e": {"Al": 2.81, "Hf": 4.71, "O": -2.18, "Y": 3.7}}, "run_times": ["r²SCAN+rVV10 relaxation, perturbation theory with a field and Allen–Feldman sums in our DFT code (99 atoms): 568 s on 16 vCPUs (AMD EPYC)."]}